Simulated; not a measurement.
{"material": "amorphous Ta₆₆Nb₁₈Zr₁₁La₅ oxide", "nominal_atomic_percent": {"La": 1.47, "Nb": 5.3, "O": 70.54, "Ta": 19.44, "Zr": 3.24}, "how_its_cells_were_made": "The learned potential PET-MAD-S 1.6 cooled 6 melts of about 99 atoms (starting temperature 4000 to 4400 K) at 87 to 97 K/ps, with its pressure corrected to DFT's, to 45% of their starting temperature, and then to 300 K in a few ps. VASP, in r²SCAN+rVV10 without spin, then relaxed each glass's atoms and volume at 0 K. Springs kept the hot anions from pairing. So fast a quench leaves more disorder than a real glass has, and the composition may really crystallise or unmix.", "cell": "Number 1 of 6. One cell's values scatter about the glass's.", "atoms_in_the_cell": {"La": 2, "Nb": 5, "O": 69, "Ta": 19, "Zr": 3}, "structure": {"method": "A learned potential's quench, last relaxed in r²SCAN+rVV10 by our DFT code.", "cubic_cell_side_angstrom": 11.112, "positions_angstrom": {"La": [[2.35, 0.32, 7.72], [10.77, 8.04, 6.85]], "Nb": [[3.78, 3.22, 9.58], [10.49, 3.23, 7.38], [7.08, 6.77, 5.41], [0.64, 5.2, 9.62], [0.58, 6.74, 1.6]], "O": [[8.97, 2.28, 10.54], [6.1, 6.97, 0.15], [1.25, 6.85, 8.86], [0.46, 3.9, 6.09], [8.8, 6.71, 6.2], [9.09, 7.48, 8.61], [4.6, 9.06, 3.95], [9.31, 10.11, 2.76], [8.14, 9.67, 0.14], [0.64, 0.56, 9.67], [2.4, 10.7, 0.49], [2.33, 4.58, 9.88], [5.39, 5.86, 2.31], [2.86, 8.47, 6.63], [0.68, 10.29, 6.13], [1.01, 6.46, 5.9], [7.68, 6.22, 3.78], [6.7, 8.48, 9.19], [3.98, 2.54, 2.36], [10.46, 5.25, 8.15], [4.2, 9.21, 8.88], [6.57, 11.05, 3.13], [1.66, 9.33, 9.02], [1.08, 3.69, 3.56], [6.39, 1.9, 6.62], [4.58, 4.57, 11.01], [10.34, 9.06, 10.28], [2.85, 6.42, 3.95], [0.59, 8.66, 1.21], [7.05, 8.65, 5.19], [9.53, 9.52, 5.27], [9.38, 7.39, 1.53], [5.63, 10.11, 0.3], [6.63, 6.13, 7.43], [3.76, 7.21, 10.22], [7.42, 11.11, 8.77], [3.24, 4.51, 5.64], [9.42, 3.03, 4.28], [11.07, 3.21, 9.37], [6.21, 2.69, 9.71], [4.99, 6.85, 5.5], [4.3, 8.24, 1.33], [4.56, 0.73, 8.45], [4.26, 0.14, 2.28], [6.45, 2.59, 3.92], [11.01, 5.6, 0.17], [9.72, 10.18, 7.77], [1.5, 0.98, 2.85], [10.88, 0.79, 4.53], [8.7, 4.17, 6.93], [10.65, 11.11, 0.64], [6.36, 4.6, 5.56], [1.97, 9.07, 4.03], [2.34, 6.27, 1.28], [3.85, 6.28, 7.75], [7.96, 4.78, 9.6], [7.84, 4.7, 1.14], [9.05, 1.87, 6.93], [2.51, 2.49, 8.55], [2.89, 0.45, 5.35], [1.4, 2.36, 0.54], [6.68, 2.2, 1.13], [6.98, 8.62, 2.51], [4.78, 3.77, 7.97], [0.35, 6.16, 3.27], [10.22, 2.39, 1.65], [0.21, 1.45, 7.15], [8.23, 0.49, 5.13], [3.85, 1.85, 10.9]], "Ta": [[7.55, 3.39, 10.94], [8.01, 9.98, 4.15], [1.54, 10.85, 4.44], [8.38, 5.79, 8.07], [3.42, 7.96, 4.85], [2.86, 1.32, 1.35], [5.32, 9.56, 2.19], [10.86, 1.8, 10.96], [1.61, 5.15, 4.79], [6.24, 1.33, 8.36], [2.98, 7.75, 8.49], [9.62, 9.23, 1.11], [9.95, 0.21, 6.29], [4.3, 6.13, 0.84], [5.29, 8.61, 10.35], [5.69, 1.67, 2.59], [10.88, 2.38, 3.37], [4.79, 5.04, 6.6], [0.93, 10.03, 10.62]], "Zr": [[7.7, 2.89, 5.5], [8.47, 9.4, 9.26], [7.32, 6.52, 1.83]]}}, "density": {"method": "The volume that VASP's r²SCAN+rVV10 gave after the learned potential's quench.", "known_error": "It was 4% from the measured density (root mean square) in 45 oxide glasses and dense films.", "g_per_cm3": 6.73}, "thermal_conductivity": {"method": "Calculated by the harmonic theory of Allen and Feldman, in r²SCAN+rVV10 without spin, by our plane-wave PAW DFT code. That relaxed the cell's atoms again at its volume, to 0.003 eV/Å, and found its force constants by perturbation theory, at 500 eV and Γ. They were interpolated to 4×4×4 wavevectors, with the long-ranged forces of the Born charges. A mode's diffusivity sums its couplings to the others by the heat flux, and we gave that sum's delta function a Gaussian's standard deviation of 1.1 meV, which is four spacings of the lower half of the modes. The modes have Bose–Einstein statistics, and the structure is frozen at every temperature. Anharmonicity, the long free paths of sound waves, any electrons' heat and a film's interfaces are left out.", "known_error": "It usually reads low, and it failed its check on films. For about 55 bulk oxide glasses at room temperature, it gave a median 0.8 of the measured value, and 0.65 to 1.1 for eight in ten. About a quarter of those were measured as diffusivities, which we multiplied by our own heat capacities. For 19 oxide and nitride films the median was 0.8 too, but that range was 0.5 to 1.6, and it predicted the changes between one laboratory's films no better than assuming none. In–Zn and In–Ga–Zn oxides read 0.45 to 0.75, and no oxide of Hf or Zr could be checked. Other temperatures are nearly unchecked, and the cold values can be much lower still, as Si₃N₄'s was at 100 K.", "at_300_k_w_per_m_k": 0.71, "along_x_y_and_z_at_300_k_w_per_m_k": [0.691, 0.689, 0.749], "by_temperature_w_per_m_k": {"100 K": 0.366, "150 K": 0.496, "200 K": 0.59, "250 K": 0.659, "300 K": 0.71, "400 K": 0.777, "500 K": 0.816, "600 K": 0.84}}, "dielectric_response": {"method": "Perturbation theory in r²SCAN+rVV10 by our DFT code, on a shifted 2×2×2 mesh, with the ions' part from the harmonic modes at Γ. One soft mode can dominate that part in a cell.", "known_error": "These weren't themselves checked against measurements. In 356 oxide cells both constants were a median 2% above those of a method in VASP, whose static constant erred by about 25% against measured oxides. That one was 1.6 to 1.8 times too high for five of nine films with much La or Zr, and only 0.4 to 0.6 of the four highest measured constants, those of Nb₂O₅, SrTa₂O₆, LaLuO₃ and a bismuth borate.", "electronic_dielectric_constant": 4.31, "static_dielectric_constant": 19.3, "mean_born_charges_e": {"La": 4.68, "Nb": 5.72, "O": -2.46, "Ta": 5.98, "Zr": 5.94}}, "run_times": ["r²SCAN+rVV10 relaxation, perturbation theory with a field and Allen–Feldman sums in our DFT code (98 atoms): 745 s on 16 vCPUs (AMD EPYC)."]}